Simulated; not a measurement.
{"formula": "Tl4Y3BiS8", "space_group": "R-3m", "property": "orbital make-up of the electronic states", "method": {"name": "r²SCAN+rVV10, with Löwdin's projections of the states", "program": "our DFT code", "known_error": "In our tests on 61 crystals, our DFT code and VASP agreed within 0.05 eV on a centre and 1 point on a share nine times in ten, but another choice of orbitals often changes a share by 10 to 60% of itself, and typically moves a centre by 0.1 eV, or by 0.3 for an early metal's d and 0.7 for a metal's p."}, "notes": ["Our DFT code projects the states on free atoms' orbitals, made orthogonal by Löwdin's method, and our own script averages over energy, so counts and shares are approximate.", "A shell's centre is the mean energy of the middle 80% of its filled states, over all its element's atoms, and its marks are the means around their 10% and 90% points. Its count includes its share of the bonds, so a formally empty shell has one too.", "Energies are from the valence-band top, and states are counted down to −17 eV. A shell may have gaps between its marks, so its centre is a mean and needn't be a level. Weight in a distant band can pull a mark far out, and the centre too.", "The shares of the highest filled and the lowest empty state are means over any states that are degenerate with them. Those within 0.3 eV can differ, since a flatter band nearby can outweigh that state.", "The rest of the states lies in shells that aren't named, such as most elements' outer s, or in no orbital, as between the atoms. Most metals' empty p shells aren't projected on, so their neighbours' counts and shares take in part of that weight.", "The d shell of Y is wide enough to take in part of the neighbours' states, so its weight in the filled states can be too high.", "These states are calculated without spin–orbit coupling, which would split Bi 6p and Tl 6p, and could mix or swap the make-up of the band edges.", "The remaining notes are on the crystal's structure and ground state.", "Without spin–orbit coupling, the gap in r²SCAN+rVV10 of a compound of Pb, Bi or Po can be far wider than the real one, as it is in PbTe and Bi₂Te₃.", "With spin–orbit coupling a gap in r²SCAN+rVV10 is usually too narrow, so it needn't be nearer the real one than the gap without."], "structure": {"cell": {"a": 8.046, "c": 22.292}, "sites": [["Tl", "3a", 0, 0, 0], ["Tl", "9e", 0.5, 0, 0], ["Y", "9d", 0.5, 0, 0.5], ["Bi", "3b", 0, 0, 0.5], ["S", "6c", 0, 0, 0.2332], ["S", "18h", 0.1632, 0.8368, 0.0989]], "relaxed_in": "r²SCAN+rVV10", "starting_structure": "a calculated one from the Alexandria database"}, "values": {"filled_shells": {"Tl 6s": {"electrons_per_atom": 1.9, "centre_eV": -4.57, "lower_mark_eV": -6.2, "upper_mark_eV": -1.2}, "Tl 6p": {"electrons_per_atom": 0.9, "centre_eV": null, "lower_mark_eV": null, "upper_mark_eV": -2.0}, "Y 4d": {"electrons_per_atom": 1.7, "centre_eV": null, "lower_mark_eV": null, "upper_mark_eV": -1.5}, "Bi 6s": {"electrons_per_atom": 2.0, "centre_eV": -10.2, "lower_mark_eV": -13.7, "upper_mark_eV": -2.4}, "Bi 6p": {"electrons_per_atom": 2.1, "centre_eV": null, "lower_mark_eV": null, "upper_mark_eV": -2.7}, "S 3p": {"electrons_per_atom": 4.7, "centre_eV": -2.55, "lower_mark_eV": -4.5, "upper_mark_eV": -1.3}}, "shares_within_0.3_eV_of_the_valence_band_top_percent": {"S 3p": 75, "Tl 6s": 20, "Y 4d": 2, "Tl 6p": 1, "the rest": 2}, "shares_within_0.3_eV_of_the_conduction_band_bottom_percent": {"Tl 6p": 54, "Bi 6p": 18, "S 3p": 10, "Y 4d": 2, "Tl 6s": 1, "the rest": 15}, "shares_of_the_highest_filled_state_percent": {"S 3p": 77, "Tl 6s": 21, "the rest": 2}, "shares_of_the_lowest_empty_state_percent": {"Tl 6p": 56, "Bi 6p": 18, "S 3p": 10, "the rest": 15}}, "ground_state": {"method": "r²SCAN+rVV10", "program": "our DFT code", "energy_above_hull_meV_per_atom": 0, "magnetic_order": "none"}, "notes_on_the_results": {"notes": ["Part of Tl 6p lies far down, among the s bands, which pull its lower mark down to −12.6 eV, and can pull its centre too, which comes out at −5.03 eV, so neither is given as a value.", "Part of Y 4d lies far down, among the s bands, which pull its lower mark down to −12.3 eV, and can pull its centre too, which comes out at −3.92 eV, so neither is given as a value.", "Part of Bi 6p lies far down, among the s bands, which pull its lower mark down to −12.4 eV, and can pull its centre too, which comes out at −4.82 eV, so neither is given as a value."]}, "run_times": {"this_property": ["Our DFT code, r²SCAN+rVV10 single point with density of states (16 atoms, 4×4×4 k-mesh, 9×9×9 k-mesh for the density of states): 30 s on 16 vCPUs (Intel Xeon)."]}}